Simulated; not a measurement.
{"formula": "Cs4CaF5", "space_group": "I4/m", "property": "relaxed structure and formation energy", "method": {"name": "r²SCAN", "program": "dft", "known_error": "On oxides and halides in our tests, it missed measured formation enthalpies by 0.07 eV per atom and volumes by 1% on average. Its competing phases and elements may have used any of our builds. Put on one zero, their energies agreed within 0.13 meV per atom in nine of ten, but about one magnetic run in fifty ended in another state."}, "notes": ["A learned potential took the relaxation's first steps, and DFT finished it. No distortion of lower symmetry was looked for, except any that an order of spins or orbitals brings, so the crystal may be unstable against one.", "A label such as F1 counts that element's sites, in the structure's order.", "The formation energy is relative to bcc Cs, fcc Ca and F₂ molecules.", "Its gap is called direct or indirect in the zone of the magnetic cell, which is twice as large as the crystal's primitive cell and folds its bands.", "r²SCAN can choose the wrong magnetic order, or give one to a crystal that really has none."], "structure": {"cell": {"a": 11.346, "c": 4.499}, "sites": [["Cs", "8h", 0.2435, 0.4086, 0], ["Ca", "2a", 0, 0, 0], ["F", "2b", 0, 0, 0.5], ["F", "8h", 0.0953, 0.1756, 0]], "relaxed_in": "r²SCAN", "before_relaxation": {"source": "a calculated one from the Alexandria database", "space_group": "I4/m", "cell": {"a": 11.432, "c": 4.576}, "sites": [["Cs", "8h", 0.2402, 0.4113, 0], ["Ca", "2a", 0, 0, 0], ["F", "2b", 0, 0, 0.5], ["F", "8h", 0.1004, 0.1742, 0]]}}, "values": {"formation_energy_eV_per_atom": -2.983, "cohesive_energy_eV_per_atom": 3.9, "band_gap_eV": 0.55, "gap_is_direct": false, "least_direct_gap_eV": 0.73, "density_g_per_cm3": 3.82, "volume_Å3_per_atom": 28.96, "magnetic_order": "antiferromagnetic", "kind_of_order_is_decided_in_this_method": true, "net_moment_μB_per_formula_unit": 0.0, "dimensions_of_bonding": 3, "is_polar": false, "nearest_neighbours_Å": {"Ca–F": 2.25, "Cs–F": 3.05}, "neighbours": {"Cs": "6 F at 3.05 to 3.22 Å", "Ca": "6 F (2 at 2.25 and 4 at 2.27 Å) [CaF₆ octahedron]", "F1": "2 Ca at 2.25 Å (180° apart) and 4 Cs at 3.09 Å", "F2": "1 Ca at 2.27 Å and 5 Cs (2 at 3.05, 1 at 3.13 and 2 at 3.22 Å)"}, "shortest_distances_of_other_pairs_Å": {"Cs–Ca": 3.82}, "energy_above_hull_meV_per_atom": null}, "notes_on_the_results": {"notes": ["Relaxing this order promised next to no gain, so its structure is the one that was relaxed without spin.", "The energy above the hull has no value, since the competing phases weren't searched for spins that no one atom holds, which could lower them too. Nor were the elements, so the formation energy may be too low. The crystal's state without spin lies at least 42 meV per atom above the hull, by our list of measured and predicted phases in the same method, and perhaps much more.", "Through its 6 F, Ca shares corners with 2 Ca (Ca–F–Ca 180°). That count leaves out Cs.", "The spin density's absolute value adds up to 0.66 μB per formula unit, and the moments within atomic spheres, without their signs, to 0.04. Before it's relaxed, this state lies 9.7 meV per atom below the one without spin. DFT often gives a crystal a spread spin that the real one lacks, so that spin, and any gap that it opens, may not be real.", "The lowest ferromagnetic state lies 5.1 meV per atom above this one, with the full k-points and before either is relaxed.", "Another pattern of the spins is too close in energy to rank, so the pattern is in doubt, and with it the bands near the Fermi level."]}, "run_times": {"relaxation_and_ground_state": ["The learned potential PET-MAD, first guess at the structure, which DFT may not use (10 atoms): 17 s on 4 vCPUs (AMD EPYC).", "r²SCAN single point, 4 runs (10 atoms): from 10 s (81 k-points, light settings) to 34 s (324 k-points) on 4 vCPUs (Intel Xeon), summing to 80 s.", "r²SCAN relaxation (10 atoms, 160 k-points, 5 steps): 12 s on 16 vCPUs (Intel Xeon).", "r²SCAN single point, 15 runs: from 13 s (10 atoms, 96 k-points, light settings) to 1.9 min (20 atoms, 48 k-points, spin-polarised, light settings) on 4 vCPUs (Intel Xeon), summing to 15 min.", "r²SCAN single point, 2 runs (20 atoms, 192 k-points, spin-polarised): 99 s to 1.9 min each on 16 vCPUs (Intel Xeon).", "r²SCAN single point with band energies, 2 runs (20 atoms, 192 k-points, spin-polarised): 3.4 min (bands at 45 k-points) and 4.6 min (bands at 181 k-points) on 16 vCPUs (Intel Xeon).", "Together these used 4.2 vCPU-hours."]}}